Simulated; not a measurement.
{"formula": "AgBSe2", "space_group": "P-1", "property": "band gap", "method": {"name": "HSE06, without phonons or spin–orbit coupling, but for the values that name the coupling", "program": "dft", "known_error": "In our tests on 80 compounds of Cu or Ag, HSE06 missed the measured gap by 0.35 eV on average, and was usually too narrow."}, "notes": ["HSE06's band edges were sought on its k-mesh, at points where the ground state's bands lie at or near their edges, and where its own levels pointed to a narrower gap. So a place that symmetry doesn't fix is usually taken from those bands, and is only rough.", "Coordinates of k are in the reciprocal axes of the conventional cell."], "caution": "The crystal's structure or ground state is in some doubt; see the notes after the results.", "values": {"band_gap_eV": 2.01, "gap_type": "indirect", "valence_top_at": "near k = (0.39, 0.06, 0.42)", "conduction_bottom_at": "near k = (0.04, −0.14, 0.12)", "least_direct_gap_eV": 2.28, "least_direct_gap_at": "Γ", "band_gap_with_spin_orbit_eV": 2.0}, "structure": {"cell": {"a": 5.354, "b": 5.692, "c": 6.169, "alpha": 93.74, "beta": 90.78, "gamma": 100.59}, "sites": [["Ag", "2i", 0.1284, 0.3733, 0.1389], ["B", "2i", 0.1253, 0.1866, 0.5978], ["Se", "2i", 0.2178, -0.0046, 0.3367], ["Se", "2i", 0.3028, 0.4732, 0.7438]], "relaxed_in": "r²SCAN+rVV10", "starting_structure": "a calculated one from the Alexandria database"}, "ground_state": {"method": "r²SCAN+rVV10", "program": "dft", "energy_above_hull_meV_per_atom": 126, "band_gap_eV": 1.46, "magnetic_order": "none"}, "notes_on_the_results": {"notes": ["The gap with spin–orbit coupling is HSE06's, less the 0.01 eV that the coupling takes from the gap in r²SCAN on this structure.", "The remaining notes are on the crystal's structure and ground state.", "Another structure of this formula, one built by analogy with a form of CuBSe₂, in space group I-42d, lies 81 meV per atom below the crystal."]}, "run_times": {"this_property": ["HSE06 single point with band energies (8 atoms, 90 k-points, bands at 5 k-points): 28 s on 16 vCPUs (Intel Xeon).", "r²SCAN single point, 2 runs (8 atoms): 10 s (48 k-points) and 24 s (210 k-points) on 4 vCPUs (AMD EPYC).", "r²SCAN single point with band energies (8 atoms, 48 k-points, bands at 149 k-points): 11 s on 16 vCPUs (AMD EPYC).", "r²SCAN single point with band energies, 2 runs (8 atoms, 48 k-points): 10 s (bands at 15 k-points) and 12 s (bands at 37 k-points) on 4 vCPUs (AMD EPYC).", "r²SCAN+SOC single point with band energies (8 atoms, 48 k-points, with a search for the band edges over many further k-points): 13 s on 16 vCPUs (Intel Xeon).", "Together these used 18 vCPU-minutes.", "Of these, the runs added for a study of the band edges with spin–orbit coupling (methods run: r²SCAN, r²SCAN+SOC) used 10 vCPU-minutes.", "A calculation may also rest on runs that weren't added for it."]}}